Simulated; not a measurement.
{"formula": "Pd2Se3", "space_group": "R-3c", "property": "orbital make-up of the electronic states", "method": {"name": "r²SCAN, with Löwdin's projections of the states", "program": "our DFT code", "known_error": "In our tests on 61 crystals, our DFT code and VASP agreed within 0.05 eV on a centre and 1 point on a share nine times in ten, but another choice of orbitals often changes a share by 10 to 60% of itself, and typically moves a centre by 0.1 eV, or by 0.3 for an early metal's d and 0.7 for a metal's p."}, "notes": ["Our DFT code projects the states on free atoms' orbitals, made orthogonal by Löwdin's method, and our own script averages over energy, so counts and shares are approximate.", "A shell's centre is the mean energy of the middle 80% of its filled states, over all its element's atoms, and its marks are the means around their 10% and 90% points. Its count includes its share of the bonds, so a formally empty shell has one too.", "Energies are from the Fermi level, and states are counted down to −12 eV, or −17 for Se 4p. A shell may have gaps between its marks, so its centre is a mean and needn't be a level. Weight in a distant band can pull a mark far out, and the centre too.", "Densities of states are of both spins, and are converged to about 5%, except beside narrow peaks and in dips. Those at the Fermi level are averaged over about 0.1 eV, so beside a steep edge they take in its tail.", "The rest of the states lies in shells that aren't named, such as most elements' outer s, or in no orbital, as between the atoms. Most metals' empty p shells aren't projected on, so their neighbours' counts and shares take in part of that weight.", "These states are calculated without spin–orbit coupling, which would split Se 4p."], "structure": {"cell": {"a": 6.479, "c": 16.862}, "sites": [["Pd", "12c", 0, 0, 0.153], ["Se", "18e", 0.3055, 0, 0.25]], "relaxed_in": "r²SCAN", "starting_structure": "a calculated one from the Alexandria database"}, "values": {"filled_shells": {"Pd 4d": {"electrons_per_atom": 8.8, "centre_eV": -3.61, "lower_mark_eV": -5.5, "upper_mark_eV": -1.7}, "Se 4p": {"electrons_per_atom": 4.3, "centre_eV": -3.57, "lower_mark_eV": -6.0, "upper_mark_eV": -0.8}}, "states_at_the_fermi_level_per_eV_per_atom": 0.46, "mean_states_per_eV_per_atom_in_ranges_from_the_fermi_level": {"−1.5 to 0 eV": 0.54, "−0.3 to 0 eV": 0.45, "0 to 0.3 eV": 0.51, "0 to 1.5 eV": 0.57}, "shares_at_the_fermi_level_percent": {"Se 4p": 58, "Pd 4d": 34, "the rest": 8}, "states_at_the_fermi_level_per_eV_per_atom_of_its_element": {"Pd 4d": 0.39, "Se 4p": 0.45}}, "ground_state": {"method": "r²SCAN", "program": "our DFT code", "energy_above_hull_meV_per_atom": 56, "magnetic_order": "none"}, "notes_on_the_results": {"notes": ["Within 1.5 eV of the Fermi level the density of states, per eV and atom and averaged over about 0.1 eV, is highest (0.87) at the upper end of that range. Within 1.5 eV of the Fermi level it is lowest (0.42) at +0.40 eV.", "The remaining notes are on the crystal's structure and ground state.", "Another structure of this formula, one from OQMD in space group Pmmn, lies 46 meV per atom below the crystal."]}, "run_times": {"this_property": ["Our DFT code, r²SCAN single point with density of states (10 atoms, 7×7×7 k-mesh, 13×13×13 k-mesh for the density of states): 21 s on 16 vCPUs (AMD EPYC)."]}}